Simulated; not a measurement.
{"formula": "LiNiSi4O10", "space_group": "P2/c", "property": "relaxed structure and formation energy", "method": {"name": "r²SCAN+U (U = 2.4 eV on Ni)", "program": "dft", "known_error": "On oxides and halides with a U in our tests, it missed measured formation enthalpies by 0.03 eV per atom and volumes by 1% on average. Its competing phases and elements may have used any of our builds. Put on one zero, their energies agreed within 0.13 meV per atom in nine of ten, but about one magnetic run in fifty ended in another state."}, "notes": ["The hull is built from a list of measured and predicted phases of these elements, in the same method. Most of those were relaxed by a learned potential and then loosely by DFT, which in a few left the potential's cell as it was.", "The energies of the metals with a U, and of O₂, F₂ and Cl₂, each have a shift that is fitted to measured formation enthalpies.", "A label such as Si1 counts that element's sites, in the structure's order.", "The formation energy is relative to bcc Li, Ni's fitted energy, diamond Si and O₂'s fitted energy.", "In our tests on oxides, the gap in r²SCAN with a U missed measured ones by 0.5 eV on average, and was about as often too wide as too narrow.", "r²SCAN+U can choose the wrong magnetic order, or give one to a crystal that really has none."], "caution": "Some of these results are doubtful; see the notes after them.", "values": {"formation_energy_eV_per_atom": -2.66, "energy_above_hull_meV_per_atom": 71, "band_gap_eV": 1.79, "gap_is_direct": true, "least_direct_gap_eV": 1.79, "density_g_per_cm3": 2.56, "volume_Å3_per_atom": 13.73, "magnetic_order": "antiferromagnetic", "kind_of_order_is_decided_in_this_method": false, "net_moment_μB_per_formula_unit": 0.0, "dimensions_of_bonding": 3, "is_polar": false, "nearest_neighbours_Å": {"Si–O": 1.61, "Ni–O": 1.83, "Li–O": 1.91}, "neighbours": {"Li": "4 O (2 at 1.91 and 2 at 1.92 Å) [LiO₄, with angles of 90, 118 and 123°]", "Ni": "4 O (2 at 1.83 and 2 at 1.84 Å) [NiO₄ tetrahedron, angles 95 to 120°]", "Si1 and Si2": "4 O at 1.61 to 1.62 Å [SiO₄ tetrahedron]", "O1, O2 and O6": "2 Si at 1.61 to 1.62 Å (156 to 180° apart)", "O3 and O4": "1 Si at 1.61 to 1.62 Å, 1 Ni at 1.83 to 1.84 Å and 1 Li at 1.91 to 1.92 Å", "O5": "2 Si at 1.62 Å (149° apart)"}, "shortest_distances_of_other_pairs_Å": {"Li–Ni": 2.59, "Ni–Si": 3.1, "Si–Si": 3.12, "Li–Si": 3.31}, "lowest_mixture_of_other_formulas": [{"formula": "SiO2", "space_group": "P3_221", "share_of_atoms": 0.562, "formation_energy_eV_per_atom": -3.12, "structure_is_from": "the Materials Project"}, {"formula": "Li2Si2O5", "space_group": "Ccc2", "share_of_atoms": 0.281, "formation_energy_eV_per_atom": -2.916, "structure_is_from": "the Materials Project"}, {"formula": "Ni7O8", "space_group": "Fm-3m", "share_of_atoms": 0.134, "formation_energy_eV_per_atom": -1.166, "structure_is_from": "our own calculations"}, {"formula": "O2", "share_of_atoms": 0.022}], "energy_above_that_mixture_meV_per_atom": 71}, "structure": {"cell": {"a": 7.707, "b": 5.189, "c": 11.86, "beta": 112.17}, "sites": [["Li", "2e", 0, 0.2609, 0.25], ["Ni", "2e", 0, 0.761, 0.25], ["Si", "4g", 0.2924, 0.0551, 0.6464], ["Si", "4g", 0.2928, 0.4502, 0.9977], ["O", "2b", 0.5, 0.5, 0], ["O", "2f", 0.5, 0.9491, 0.25], ["O", "4g", 0.1368, 0.0005, 0.7043], ["O", "4g", 0.1405, 0.4776, 0.8605], ["O", "4g", 0.2498, 0.3371, 0.5835], ["O", "4g", 0.2788, 0.1629, 0.0462]], "relaxed_in": "r²SCAN+U (U = 2.4 eV on Ni)", "before_relaxation": {"source": "a calculated one from the Alexandria database", "space_group": "P2/c", "cell": {"a": 7.788, "b": 5.272, "c": 12.025, "beta": 112.37}, "sites": [["Li", "2e", 0, 0.2598, 0.25], ["Ni", "2e", 0, 0.7598, 0.25], ["Si", "4g", 0.2924, 0.0484, 0.6468], ["Si", "4g", 0.2928, 0.4568, 0.998], ["O", "2b", 0.5, 0.5, 0], ["O", "2f", 0.5, 0.9502, 0.25], ["O", "4g", 0.1372, 0.0039, 0.7054], ["O", "4g", 0.14, 0.4758, 0.8607], ["O", "4g", 0.2498, 0.3222, 0.5786], ["O", "4g", 0.2781, 0.1778, 0.0516]]}}, "notes_on_the_results": {"notes": ["DFT reaches this structure both by itself and after a learned potential has taken the relaxation's first steps. No distortion of lower symmetry was looked for, except any that an order of spins or orbitals brings, so the crystal may be unstable against one.", "The lowest orders that were compared lie within 1 meV per magnetic atom of each other, so in this method the crystal would order only below about 10 K, if at all, unless other pairs of spins couple more strongly.", "Through its 4 O, Li shares edges with 2 Ni, and corners with 4 Si. Through its 4 O, Ni shares edges with 2 Li, and corners with 4 Si. Through its 4 O, each Si shares corners with 1 Li, 1 Ni and 3 Si (Si–O–Si 149 to 180°).", "No other structure of this formula was found to lie lower.", "The magnetic order is undecided, since the lowest states are too close to rank with confidence.", "Occupations of the d shells' natural orbitals, out of 1 for each spin, with U = 2.4 eV on Ni: Ni, majority 1.00 × 3, 0.99 × 2 and minority 1.00 × 2, 0.32, 0.31 × 2.", "The electrons with a U may settle in several states, and this is the lowest that a search found in this cell.", "The band gap is direct, at the zone-boundary point k = (0.5, 0.5, −0.5). Here k is in the reciprocal axes of the conventional cell."]}, "run_times": {"relaxation_and_ground_state": ["The learned potential PET-OMat, first guess at the structure, which DFT may not use (32 atoms): 12 s on 4 vCPUs (AMD EPYC).", "r²SCAN+U single point, 22 runs (spin-polarised): from 7 s (32 atoms, 18 k-points) to 90 s (32 atoms, 96 k-points) on 16 vCPUs (Intel Xeon), summing to 6.9 min.", "r²SCAN+U single point, 4 runs (32 atoms, light settings): from 22 s (18 k-points) to 47 s (16 k-points, spin-polarised) on 4 vCPUs (Intel Xeon), summing to 2.3 min.", "r²SCAN+U search for the lowest filling of the orbitals, 3 runs (32 atoms, 9 k-points, spin-polarised, light settings): 56 to 94 s each on 4 vCPUs (Intel Xeon), summing to 4.0 min.", "r²SCAN+U relaxation, 2 runs (32 atoms, 18 k-points, spin-polarised): 23 s (6 steps) and 32 s (8 steps) on 16 vCPUs (Intel Xeon).", "r²SCAN+U single point with band energies, 2 runs (32 atoms, 96 k-points, spin-polarised): 80 s (bands at 31 k-points) and 1.8 min (bands at 75 k-points) on 16 vCPUs (Intel Xeon).", "Together these used 3.4 vCPU-hours."]}}